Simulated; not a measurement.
{"formula": "Zn2TiO4", "space_group": "P4_322", "property": "point defect", "of": {"defect": "Ni on Zn's site", "site": ["Zn", "4a", 0, 0.2432, 0]}, "method": {"name": "r²SCAN supercell at one k-point, searched from several starting structures in PBEsol, corrected for its size, and set against HSE06's band edges", "program": "VASP 6.6.1, with our DFT code for the band edges and the permittivity, and pydefect 0.10.1 for the correction", "known_error": "Twenty-nine levels of Ti to Cu, nearly all in tetrahedral semiconductors, were 0.2 eV from measured ones on average, but both in gaps of over 3.5 eV were 0.8 too high; formation energies were 0.5 eV off for Schottky and Frenkel pairs, nearly all in halides, and a like calculation of neutral oxygen vacancies was 0.8 eV off."}, "notes": ["An electron that might trap itself beside it wasn't sought. Only the nearest neighbours are listed, so longer bonds may be left out.", "The remaining notes are on the crystal's structure and ground state.", "The gap in r²SCAN is typically 20 to 30% too narrow, by our tests."], "caution": "Some of these results are doubtful; see the notes after them.", "structure": {"cell": {"a": 5.999, "c": 8.38}, "sites": [["Zn", "4a", 0, 0.2432, 0], ["Zn", "4c", 0.2534, 0.2534, 0.625], ["Ti", "4b", 0.5, 0.2376, 0], ["O", "8d", 0.0244, 0.2646, 0.2503], ["O", "8d", 0.265, 0.4844, 0.0168]], "relaxed_in": "r²SCAN", "starting_structure": "a measured one from the Crystallography Open Database"}, "values": {"stable_charges": null, "transition_levels": null, "formation_energy_with_fermi_level_at_valence_band_top_eV": null, "formation_energy_with_fermi_level_in_mid_gap_eV": null}, "ground_state": {"method": "r²SCAN", "program": "our DFT code", "energy_above_hull_meV_per_atom": 13, "magnetic_order": "none"}, "notes_on_the_results": {"notes": ["Charges from +2 to −2 were calculated, in a supercell of 112 atoms whose images lie 11.9 Å apart. There, at one mean-value k-point, away from Γ, VASP relaxed 24 defect structures with PBEsol, and then, with r²SCAN, the best at each charge that the defect held. A relaxation stops, often at its first step in the second functional, once it is predicted to gain under 4 meV more in the first or 8 meV in the second, and that gain is counted. One that runs out of steps may have up to 50 meV left. The size correction (after Kumagai and Oba) uses a static permittivity of 20 to 27 by axis. Of two sites it is on the one that is lowest at a charge of 0, by 0.99 eV in PBEsol. Its other charges were started only there, and on another site its levels may differ.", "The band edges are HSE06's, by our DFT code, 4.2 eV apart. Aligned by the mean electrostatic potential, HSE06's valence-band top lies 0.85 eV below r²SCAN's, and its conduction-band bottom 0.54 eV above r²SCAN's, whose gap is 2.76 eV with the supercell's settings. Unless it is said below, a deep level stays put while those edges move, so its depth changes by that edge's shift.", "The defect's levels aren't settled, since at a charge of −2 a run didn't finish or didn't settle.", "The study goes on without counting those runs of the defect, so none of the numbers below is settled. As the Fermi level rises through the gap, the defect's charge goes from +2 to +1, then 0. (+2/+1) lies 1.26 eV above the valence-band top and 2.90 eV below the conduction-band bottom. (+1/0) lies 1.47 eV above the valence-band top and 2.69 eV below the conduction-band bottom.", "At a charge of 0, with two unpaired electrons and 83% of the atoms' spin on one Ni, it has 6 O at 2.08 Å, where Zn had 6 O at 2.06 to 2.15 Å. At a charge of +1, with one unpaired electron and 75% of the atoms' spin on one Ni, it has 6 O at 1.91 to 2.10 Å, where Zn had 6 O at 2.06 to 2.15 Å. At a charge of +2, it has 6 O at 1.91 Å, where Zn had 6 O at 2.06 to 2.15 Å.", "Formation energy, not settled: −0.11 eV with the Fermi level in mid-gap (−2.84 eV at the valence-band top and −0.11 eV at the conduction-band bottom), under the conditions of growth that favour the defect most, with chemical potentials, counted from the elements at 0 K, of 0.00 eV for Ni and −0.75 eV for Zn, in equilibrium with solid ZnO from the Materials Project, solid Zn₂Ti₃O₈ from the Materials Project and solid ZnNiTiO₄ (structure by analogy). Where the energy is below zero, the defect would form until it had moved the Fermi level. These energies put the crystal 13 meV per atom above its competing phases of other formulas, which is within the functional's error, so it is taken as level with them, which narrows the chemical potentials' range or fixes them.", "At a charge of +1 the defect can capture an electron from the conduction-band bottom, which frees 2.69 eV. Its luminescence isn't settled, since its levels aren't, so these numbers are only for information. The atoms then move, by 2.0 amu^½ Å in mass-weighted distance, and give 1.12 eV to phonons, so the emission peaks at 1.57 eV. Of that relaxation, 0.29 eV is the correction for the cell's size, mostly for the ions' polarisation beyond it. The motion and its forces are only those within the cell. By the forces that set off that motion, the phonons' mean energy is 65 meV, and so the Huang–Rhys factor is 17. That makes the band 0.63 eV wide at half its height in the cold, and 0.69 eV at 300 K. The two states' parabolas cross 0.55 eV up, which is the classical barrier to capture without light. Any error in HSE06's gap passes into these energies.", "At a charge of −2 at least one starting structure didn't settle, or rearranged the whole cell, and is left out. Where Ni has a partly filled d or f shell, its levels are less sure, since r²SCAN misplaces such a shell."]}, "run_times": {"this_property": ["Our DFT code, r²SCAN single point (28 atoms, 36 k-points): 11 s on 4 vCPUs (AMD EPYC 9R45).", "Our DFT code, HSE06 single point with band energies (28 atoms, 32 k-points, bands at 3 k-points): 2.1 min on 16 vCPUs (AMD EPYC).", "Our DFT code, r²SCAN single point with band energies (28 atoms, 64 k-points, bands at 4 k-points): 30 s on 4 vCPUs (AMD EPYC).", "Our DFT code, r²SCAN DFPT Γ-point phonons, permittivity and Born charges with their ground state (28 atoms, 64 k-points, further k-points of its own for the field's response): 11 min on 4 vCPUs (Intel Xeon Platinum 8259CL).", "pydefect, finite-size charge corrections, 22 runs: 2 s each on 4 vCPUs, summing to 44 s.", "Its runs, timed or not, include those on the perfect crystal, and any on an element, but not those behind its hull of competing phases."]}}